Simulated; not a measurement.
{"material": "amorphous La₂Si₂O₇ on Si", "family": "amorphous insulators on silicon, germanium and other cubic channels", "design": {"channel": "Si", "host": "Si", "guest": "La", "share": 0.5, "nitrogen": 0}, "what": "one periodic stack of amorphous La₂Si₂O₇ and Si(001), with two interfaces", "formula": "La20O86Si108", "method": "A stack is periodic, with two abrupt interfaces on Si(001), and has no native oxide, interlayer, hydrogen or fixed charge. The insulator has just enough extra anions to take the electrons of the faces' cut bonds. The insulator was melted and quenched between the faces by the learned potential PET-MAD, with every mass set to 25 u, under restraints that keep the channel whole, its back bonds free of anions, the anions apart and the film unpolarised. Then r²SCAN relaxed it for up to about eight steps at one k-point, with the channel's inner planes held, and lined up the two sides by the potentials at their atoms. The insulator's edges are medians over 6 cells of the glass alone, which PET-MAD quenched and r²SCAN relaxed. They are from PBE0 with 1/ε∞ of exact exchange, in one snapshot of PET-MAD's zero-point and 300 K vibrations. The channel's edges are HSE06's at r²SCAN's lattice, with the valence edge raised as spin–orbit coupling raises r²SCAN's. The code is our DFT code, but for the channel's lattice and spin–orbit shift and the glass's ε∞, which are VASP's.", "check_against_measurements": {"summary": "This method failed its check, against internal photoemission from one group on 12 channels and photoemission from seven groups on silicon. Between channels, a change in the insulator's conduction edge over the channel's valence edge was 0.68 eV off (root mean square), where 0.5 was allowed and predicting no change gives 0.70. A change of insulator was 0.69 eV off for electrons, against 0.64, and 0.87 for holes, against 0.92. Without silica, both were about twice as far off as predicting no change. Against internal photoemission, the conduction edges of insulators other than silica lay 0.5 eV too low on silicon, on average, and 0.5 eV too high on germanium. Barriers for holes were 0.7 eV too high on average, and Al₂O₃'s and HfO₂'s on silicon 0.9 to 2.3 eV too high. Nine of the alloy channels weren't compared, SiGe among them. The channel's gap, which the barrier for electrons subtracts, is unchecked, as are the density, the permittivity and the bonds.", "properties": {}}, "caveats": ["The potential feels no long-range field, and it sets where the ions near the interface end up, and so the interface's dipole. Melting eight pairs again in r²SCAN moved their mean barriers by up to 0.7 eV, and the standard errors leave that out.", "A stack has a gap if r²SCAN gives it over 0.3 eV at its one k-point. The others are averaged in, and the mean is unsound if they are the majority.", "By our own rule, a cell is partly crystallised if its cations' strongest Bragg peak is over half a perfect crystal's. Glassy ones have 0.15 to 0.4 of it, and some lie between.", "The hybrid's gaps of these glasses can miss those of real films by about 2 eV either way. Silica's is 9.9 eV against a measured 8.9 (Afanas'ev and Stesmans, 2000)."], "against_photoemission": "This very pair wasn't compared. In the check's AlLaO₃ on Si, the insulator's conduction edge over the channel's valence edge is within 0.1 eV of one group's measured value, and the barrier for holes is 0.36 eV above what follows from that group's gap of the insulator. In the check's Si₀.₆Hf₀.₄O₂ on Si, the insulator's conduction edge over the channel's valence edge is 0.28 eV above one group's measured value, and the barrier for holes is 1.22 eV above one group's measured value. In the check's LaLuO₃ on Si, the insulator's conduction edge over the channel's valence edge is 0.12 eV below one group's measured value, and the barrier for holes is 0.21 eV above what follows from that group's gap of the insulator. In the check's LaScO₃ on Si, the insulator's conduction edge over the channel's valence edge is 0.18 eV below one group's measured value, and the barrier for holes is within 0.1 eV of what follows from that group's gap of the insulator. In the check's SiO₂ on Si, the insulator's conduction edge over the channel's valence edge is 0.11 eV below the median of 3 series of measurements (whose values span 0.2 eV), and the barrier for holes is 1.13 eV above the median of 5 series of measurements (whose values span 0.5 eV). This design may miss by another amount.", "this_stack": {"electron_barrier_ev": 2.444, "hole_barrier_ev": 3.193, "r2scan_gap_at_one_k_point_ev": 1.186}, "mean_of_all_stacks": {"electron_barrier_ev": 2.336, "hole_barrier_ev": 3.301, "percent_with_a_gap": 80.0}, "partly_crystallised": false, "strongest_bragg_peak_of_the_cations": 0.237, "mean_atom_of_the_channel_faces": {"bonds_to_insulator_anions": 2.0, "bonds_to_insulator_cations": 0.0, "bonds_along_the_face": 0.0, "share_with_under_four_bonds": 0.0}, "largest_force_left_ev_angstrom": 0.068, "quench_ps": 14.1, "structure_from_learned_potential": {"lattice_angstrom": [[10.88, 0.0, 0.0], [0.0, 10.88, 0.0], [0.0, 0.0, 31.094]], "sites_fractional": [["Si", 0.9807, 0.9839, 0.4366], ["Si", 0.2648, 0.2596, 0.4421], ["Si", 0.0318, 0.525, 0.4365], ["Si", 0.2325, 0.735, 0.4399], ["Si", 0.523, 0.0106, 0.4347], ["Si", 0.7259, 0.2179, 0.4383], ["Si", 0.4724, 0.4765, 0.4354], ["Si", 0.7862, 0.7674, 0.4387], ["Si", 0.1293, 0.371, 0.3959], ["Si", 0.3733, 0.1212, 0.3958], ["Si", 0.1255, 0.8751, 0.3951], ["Si", 0.371, 0.6259, 0.3946], ["Si", 0.6245, 0.3707, 0.395], ["Si", 0.8707, 0.1208, 0.3931], ["Si", 0.634, 0.868, 0.3946], ["Si", 0.8831, 0.6244, 0.3932], ["Si", 0.9989, 0.2504, 0.3516], ["Si", 0.2496, 0.9993, 0.3509], ["Si", 0.0032, 0.7516, 0.3494], ["Si", 0.249, 0.4986, 0.3502], ["Si", 0.4975, 0.2479, 0.3506], ["Si", 0.7487, 0.9974, 0.3489], ["Si", 0.5009, 0.7485, 0.3513], ["Si", 0.7503, 0.499, 0.3513], ["Si", 0.125, 0.125, 0.3062], ["Si", 0.375, 0.375, 0.3062], ["Si", 0.125, 0.625, 0.3062], ["Si", 0.375, 0.875, 0.3062], ["Si", 0.625, 0.125, 0.3062], ["Si", 0.875, 0.375, 0.3062], ["Si", 0.625, 0.625, 0.3062], ["Si", 0.875, 0.875, 0.3062], ["Si", 0.0, 0.0, 0.2624], ["Si", 0.25, 0.25, 0.2624], ["Si", 0.0, 0.5, 0.2624], ["Si", 0.25, 0.75, 0.2624], ["Si", 0.5, 0.0, 0.2624], ["Si", 0.75, 0.25, 0.2624], ["Si", 0.5, 0.5, 0.2624], ["Si", 0.75, 0.75, 0.2624], ["Si", 0.125, 0.375, 0.2187], ["Si", 0.375, 0.125, 0.2187], ["Si", 0.125, 0.875, 0.2187], ["Si", 0.375, 0.625, 0.2187], ["Si", 0.625, 0.375, 0.2187], ["Si", 0.875, 0.125, 0.2187], ["Si", 0.625, 0.875, 0.2187], ["Si", 0.875, 0.625, 0.2187], ["Si", 0.0, 0.25, 0.1749], ["Si", 0.25, 0.0, 0.1749], ["Si", 0.0, 0.75, 0.1749], ["Si", 0.25, 0.5, 0.1749], ["Si", 0.5, 0.25, 0.1749], ["Si", 0.75, 0.0, 0.1749], ["Si", 0.5, 0.75, 0.1749], ["Si", 0.75, 0.5, 0.1749], ["Si", 0.125, 0.125, 0.1312], ["Si", 0.375, 0.375, 0.1312], ["Si", 0.125, 0.625, 0.1312], ["Si", 0.375, 0.875, 0.1312], ["Si", 0.625, 0.125, 0.1312], ["Si", 0.875, 0.375, 0.1312], ["Si", 0.625, 0.625, 0.1312], ["Si", 0.875, 0.875, 0.1312], ["Si", 1.0, 0.0033, 0.0875], ["Si", 0.2497, 0.2467, 0.0849], ["Si", 0.0041, 0.4996, 0.0849], ["Si", 0.2516, 0.7423, 0.089], ["Si", 0.5005, 0.0021, 0.0881], ["Si", 0.7507, 0.2484, 0.0875], ["Si", 0.503, 0.4985, 0.0867], ["Si", 0.7534, 0.7417, 0.0881], ["Si", 0.1251, 0.3711, 0.0385], ["Si", 0.3775, 0.1186, 0.0409], ["Si", 0.1258, 0.868, 0.0486], ["Si", 0.3716, 0.6176, 0.043], ["Si", 0.63, 0.3729, 0.043], ["Si", 0.8715, 0.1252, 0.0423], ["Si", 0.6268, 0.871, 0.0483], ["Si", 0.8792, 0.6256, 0.0406], ["Si", 0.9776, 0.2623, 0.9966], ["Si", 0.2692, 0.9602, 0.0042], ["Si", 0.9846, 0.7801, 0.0003], ["Si", 0.2791, 0.4687, 0.9956], ["Si", 0.4895, 0.2638, 1.0], ["Si", 0.763, 0.9733, 0.0033], ["Si", 0.4819, 0.7689, 0.0067], ["Si", 0.774, 0.4766, 0.9988], ["O", 0.1635, 0.729, 0.6978], ["O", 0.6035, 0.3626, 0.5456], ["O", 0.542, 0.8283, 0.7996], ["O", 0.1542, 0.3685, 0.7154], ["Si", 0.5967, 0.7289, 0.5651], ["La", 0.6055, 0.038, 0.7868], ["O", 0.3582, 0.657, 0.6673], ["O", 0.0827, 0.0347, 0.8898], ["Si", 0.2723, 0.7846, 0.6698], ["O", 0.6083, 0.3737, 0.8645], ["O", 0.0706, 0.8962, 0.5568], ["Si", 0.4009, 0.8571, 0.5112], ["O", 0.1839, 0.6286, 0.8784], ["Si", 0.4036, 0.7836, 0.8095], ["O", 0.9529, 0.3215, 0.5473], ["O", 0.017, 0.4867, 0.9133], ["Si", 0.0208, 0.4462, 0.5309], ["La", 0.8775, 0.3707, 0.6244], ["La", 0.1318, 0.5556, 0.6143], ["Si", 0.052, 0.4153, 0.7492], ["O", 0.351, 0.1433, 0.6907], ["O", 0.5456, 0.7055, 0.9643], ["O", 0.9915, 0.2612, 0.856], ["O", 0.266, 0.179, 0.9231], ["O", 0.7437, 0.1972, 0.8248], ["O", 0.3577, 0.9423, 0.551], ["O", 0.7022, 0.4052, 0.7876], ["O", 0.475, 0.9438, 0.4783], ["Si", 0.6201, 0.5732, 0.7027], ["La", 0.0803, 0.1295, 0.5411], ["O", 0.7584, 0.7013, 0.484], ["O", 0.9569, 0.5591, 0.5586], ["O", 0.5445, 0.5061, 0.6611], ["O", 0.8818, 0.8891, 0.9901], ["O", 0.77, 0.2671, 0.4844], ["O", 0.4555, 0.1666, 0.5448], ["O", 0.2609, 0.13, 0.5937], ["La", 0.9368, 0.7031, 0.7031], ["O", 0.6732, 0.0093, 0.963], ["O", 0.4956, 0.0475, 0.6152], ["O", 0.9151, 0.3538, 0.7446], ["O", 0.6957, 0.2422, 0.6208], ["O", 0.9587, 0.5382, 0.6582], ["O", 0.2509, 0.5137, 0.9455], ["La", 0.7193, 0.4802, 0.5023], ["O", 0.872, 0.3678, 0.9806], ["Si", 0.6391, 0.1181, 0.9286], ["La", 0.6205, 0.8869, 0.6518], ["La", 0.883, 0.0686, 0.8635], ["O", 0.3569, 0.8949, 0.6876], ["O", 0.1798, 0.9955, 0.9648], ["O", 0.0489, 0.7313, 0.9579], ["O", 0.5149, 0.5186, 0.4828], ["O", 0.0334, 0.0535, 0.4774], ["Si", 0.3905, 0.0707, 0.5779], ["O", 0.6824, 0.7008, 0.6876], ["O", 0.7701, 0.1786, 0.9169], ["O", 0.1663, 0.457, 0.5391], ["Si", 0.7659, 0.3601, 0.7419], ["Si", 0.6391, 0.3013, 0.8208], ["O", 0.3895, 0.3697, 0.9866], ["O", 0.2894, 0.7916, 0.4849], ["O", 0.1112, 0.3854, 0.7967], ["O", 0.8325, 0.7342, 0.7757], ["La", 0.4061, 0.2356, 0.8754], ["O", 0.2174, 0.1815, 0.8281], ["O", 0.9921, 0.759, 0.6186], ["La", 0.1565, 0.2038, 0.6632], ["Si", 0.9065, 0.0526, 0.6331], ["La", 0.3877, 0.3747, 0.5335], ["Si", 0.1424, 0.1035, 0.9307], ["O", 0.5465, 0.2172, 0.9537], ["O", 0.0153, 0.8931, 0.7575], ["O", 0.5147, 0.2336, 0.8045], ["O", 0.6941, 0.6198, 0.5609], ["O", 0.0528, 0.9925, 0.6354], ["O", 0.8146, 0.5678, 0.8592], ["O", 0.2249, 0.8185, 0.6215], ["Si", 0.659, 0.6619, 0.9311], ["O", 0.5715, 0.6419, 0.8896], ["O", 0.0976, 0.3551, 0.6209], ["O", 0.8846, 0.8756, 0.4546], ["O", 0.8787, 0.0718, 0.582], ["O", 0.8043, 0.9697, 0.798], ["O", 0.0358, 0.1929, 0.9545], ["La", 0.9555, 0.7034, 0.8912], ["O", 0.055, 0.5645, 0.7489], ["O", 0.2077, 0.3841, 0.8725], ["O", 0.2954, 0.7829, 0.773], ["O", 0.3412, 0.8627, 0.8496], ["La", 0.6757, 0.1678, 0.5507], ["O", 0.9351, 0.1813, 0.6574], ["Si", 0.9036, 0.8588, 0.7901], ["O", 0.3734, 0.8592, 0.9843], ["La", 0.3671, 0.711, 0.9019], ["O", 0.3729, 0.3675, 0.45], ["O", 0.5164, 0.7052, 0.6101], ["O", 0.5475, 0.0234, 0.7099], ["La", 0.8316, 0.3859, 0.8934], ["O", 0.7359, 0.4752, 0.7089], ["O", 0.1282, 0.6319, 0.4537], ["La", 0.1805, 0.9646, 0.8079], ["Si", 0.1589, 0.4992, 0.9026], ["O", 0.9752, 0.8603, 0.8375], ["O", 0.3606, 0.018, 0.7648], ["O", 0.4921, 0.7501, 0.5288], ["La", 0.2763, 0.5901, 0.75], ["O", 0.7143, 0.5299, 0.9528], ["O", 0.5269, 0.5767, 0.7426], ["O", 0.4103, 0.6399, 0.8249], ["O", 0.6207, 0.1145, 0.4527], ["La", 0.8783, 0.7681, 0.5486], ["Si", 0.3954, 0.0206, 0.715], ["La", 0.6516, 0.6235, 0.8157], ["O", 0.9712, 0.4693, 0.4808], ["La", 0.5554, 0.2294, 0.669], ["O", 0.5617, 0.078, 0.8868], ["Si", 0.4487, 0.5861, 0.6318], ["Si", 0.1264, 0.2954, 0.8381], ["O", 0.2292, 0.2278, 0.4911], ["Si", 0.0871, 0.8689, 0.607], ["O", 0.768, 0.7553, 0.9249], ["O", 0.3686, 0.5028, 0.6008], ["O", 0.8145, 0.958, 0.6566], ["O", 0.6963, 0.2394, 0.726], ["O", 0.6782, 0.8509, 0.5751]]}, "structure_after_r2scan": {"lattice_angstrom": [[10.88, 0.0, 0.0], [0.0, 10.88, 0.0], [0.0, 0.0, 31.094]], "sites_fractional": [["Si", 0.9798, 0.9893, 0.4361], ["Si", 0.2627, 0.268, 0.4406], ["Si", 0.0307, 0.5336, 0.4346], ["Si", 0.2342, 0.7406, 0.4384], ["Si", 0.5219, 0.0168, 0.4339], ["Si", 0.7247, 0.2239, 0.438], ["Si", 0.4726, 0.4815, 0.4333], ["Si", 0.7851, 0.7735, 0.4372], ["Si", 0.126, 0.3759, 0.3952], ["Si", 0.3714, 0.1258, 0.3957], ["Si", 0.1259, 0.8807, 0.395], ["Si", 0.3715, 0.6303, 0.3933], ["Si", 0.6245, 0.3741, 0.3941], ["Si", 0.8696, 0.1258, 0.3931], ["Si", 0.6322, 0.8727, 0.3943], ["Si", 0.8815, 0.6302, 0.392], ["Si", 0.9989, 0.2516, 0.3509], ["Si", 0.2509, 0.0014, 0.3504], ["Si", 0.0056, 0.7549, 0.3489], ["Si", 0.2493, 0.5003, 0.3496], ["Si", 0.4979, 0.249, 0.3502], ["Si", 0.7499, 0.9996, 0.3488], ["Si", 0.5023, 0.7511, 0.3505], ["Si", 0.7513, 0.5006, 0.3506], ["Si", 0.125, 0.125, 0.3062], ["Si", 0.375, 0.375, 0.3062], ["Si", 0.125, 0.625, 0.3062], ["Si", 0.375, 0.875, 0.3062], ["Si", 0.625, 0.125, 0.3062], ["Si", 0.875, 0.375, 0.3062], ["Si", 0.625, 0.625, 0.3062], ["Si", 0.875, 0.875, 0.3062], ["Si", 0.0, 0.0, 0.2624], ["Si", 0.25, 0.25, 0.2624], ["Si", 0.0, 0.5, 0.2624], ["Si", 0.25, 0.75, 0.2624], ["Si", 0.5, 0.0, 0.2624], ["Si", 0.75, 0.25, 0.2624], ["Si", 0.5, 0.5, 0.2624], ["Si", 0.75, 0.75, 0.2624], ["Si", 0.125, 0.375, 0.2187], ["Si", 0.375, 0.125, 0.2187], ["Si", 0.125, 0.875, 0.2187], ["Si", 0.375, 0.625, 0.2187], ["Si", 0.625, 0.375, 0.2187], ["Si", 0.875, 0.125, 0.2187], ["Si", 0.625, 0.875, 0.2187], ["Si", 0.875, 0.625, 0.2187], ["Si", 0.0, 0.25, 0.1749], ["Si", 0.25, 0.0, 0.1749], ["Si", 0.0, 0.75, 0.1749], ["Si", 0.25, 0.5, 0.1749], ["Si", 0.5, 0.25, 0.1749], ["Si", 0.75, 0.0, 0.1749], ["Si", 0.5, 0.75, 0.1749], ["Si", 0.75, 0.5, 0.1749], ["Si", 0.125, 0.125, 0.1312], ["Si", 0.375, 0.375, 0.1312], ["Si", 0.125, 0.625, 0.1312], ["Si", 0.375, 0.875, 0.1312], ["Si", 0.625, 0.125, 0.1312], ["Si", 0.875, 0.375, 0.1312], ["Si", 0.625, 0.625, 0.1312], ["Si", 0.875, 0.875, 0.1312], ["Si", 0.9984, 0.005, 0.0875], ["Si", 0.2483, 0.2482, 0.0851], ["Si", 0.0023, 0.5014, 0.0852], ["Si", 0.2494, 0.7448, 0.0891], ["Si", 0.499, 0.0038, 0.0883], ["Si", 0.7495, 0.2502, 0.0876], ["Si", 0.5014, 0.5004, 0.087], ["Si", 0.7517, 0.7438, 0.088], ["Si", 0.1233, 0.3735, 0.0389], ["Si", 0.3756, 0.1209, 0.041], ["Si", 0.1236, 0.8705, 0.0486], ["Si", 0.37, 0.6206, 0.0435], ["Si", 0.6281, 0.3756, 0.0433], ["Si", 0.8699, 0.1278, 0.0421], ["Si", 0.6256, 0.8746, 0.0483], ["Si", 0.8778, 0.6286, 0.0406], ["Si", 0.9748, 0.2664, 0.9966], ["Si", 0.2661, 0.9641, 0.0041], ["Si", 0.9826, 0.7836, 0.0003], ["Si", 0.2776, 0.4723, 0.9967], ["Si", 0.4866, 0.2678, 0.0007], ["Si", 0.7611, 0.9768, 0.0029], ["Si", 0.4797, 0.7725, 0.0074], ["Si", 0.7715, 0.48, 0.9992], ["O", 0.1587, 0.7436, 0.6984], ["O", 0.5968, 0.3752, 0.5441], ["O", 0.5394, 0.8483, 0.8], ["O", 0.1448, 0.3808, 0.7157], ["Si", 0.5959, 0.7405, 0.5641], ["La", 0.6043, 0.0565, 0.7864], ["O", 0.3505, 0.6768, 0.6641], ["O", 0.084, 0.0446, 0.8893], ["Si", 0.2639, 0.8031, 0.6697], ["O", 0.6011, 0.3886, 0.8661], ["O", 0.0549, 0.9181, 0.559], ["Si", 0.398, 0.8658, 0.5104], ["O", 0.1833, 0.6391, 0.88], ["Si", 0.4019, 0.802, 0.8105], ["O", 0.9483, 0.3448, 0.5464], ["O", 0.0134, 0.4979, 0.9136], ["Si", 0.0206, 0.4662, 0.5297], ["La", 0.8735, 0.3917, 0.6216], ["La", 0.1308, 0.5744, 0.6139], ["Si", 0.0482, 0.4308, 0.7509], ["O", 0.3483, 0.1621, 0.6896], ["O", 0.544, 0.7111, 0.9648], ["O", 0.9908, 0.2741, 0.8563], ["O", 0.2652, 0.1872, 0.9248], ["O", 0.7426, 0.2188, 0.8265], ["O", 0.3531, 0.9515, 0.5499], ["O", 0.6923, 0.4234, 0.7885], ["O", 0.472, 0.9528, 0.4776], ["Si", 0.6135, 0.5901, 0.7026], ["La", 0.0726, 0.1481, 0.5398], ["O", 0.7562, 0.7086, 0.4827], ["O", 0.9609, 0.5806, 0.5579], ["O", 0.5367, 0.5229, 0.6615], ["O", 0.8807, 0.8935, 0.99], ["O", 0.7673, 0.274, 0.4844], ["O", 0.443, 0.1807, 0.5436], ["O", 0.2504, 0.1364, 0.5929], ["La", 0.9331, 0.7136, 0.7041], ["O", 0.6728, 0.0135, 0.9621], ["O", 0.4902, 0.0613, 0.6129], ["O", 0.9085, 0.3745, 0.7482], ["O", 0.6871, 0.269, 0.6199], ["O", 0.9577, 0.554, 0.6579], ["O", 0.2472, 0.5215, 0.9472], ["La", 0.7179, 0.4896, 0.5016], ["O", 0.87, 0.3725, 0.9808], ["Si", 0.6381, 0.1255, 0.929], ["La", 0.6109, 0.9019, 0.651], ["La", 0.8823, 0.0838, 0.8645], ["O", 0.3494, 0.9128, 0.6874], ["O", 0.1769, 0.0009, 0.9648], ["O", 0.0477, 0.739, 0.9574], ["O", 0.5142, 0.5275, 0.4804], ["O", 0.0287, 0.0594, 0.4775], ["Si", 0.3815, 0.0816, 0.5766], ["O", 0.6774, 0.7165, 0.6873], ["O", 0.7688, 0.1881, 0.9181], ["O", 0.1662, 0.474, 0.5373], ["Si", 0.7602, 0.3779, 0.7435], ["Si", 0.6335, 0.3182, 0.8222], ["O", 0.3878, 0.3741, 0.9863], ["O", 0.2882, 0.7974, 0.4838], ["O", 0.1109, 0.4003, 0.7978], ["O", 0.8257, 0.7513, 0.7768], ["La", 0.4051, 0.246, 0.8774], ["O", 0.2167, 0.1956, 0.8288], ["O", 0.9766, 0.7805, 0.6207], ["La", 0.1511, 0.2225, 0.6625], ["Si", 0.8936, 0.0836, 0.6339], ["La", 0.3826, 0.3901, 0.5317], ["Si", 0.1416, 0.1108, 0.931], ["O", 0.5457, 0.223, 0.9545], ["O", 0.0101, 0.9089, 0.7582], ["O", 0.5111, 0.248, 0.8056], ["O", 0.6935, 0.6312, 0.5601], ["O", 0.035, 0.0143, 0.6377], ["O", 0.8119, 0.5802, 0.8593], ["O", 0.2096, 0.8419, 0.6228], ["Si", 0.6579, 0.6679, 0.932], ["O", 0.5713, 0.6519, 0.8901], ["O", 0.0976, 0.3733, 0.6189], ["O", 0.8839, 0.8805, 0.4536], ["O", 0.8718, 0.1079, 0.5828], ["O", 0.8017, 0.9869, 0.7996], ["O", 0.033, 0.1993, 0.954], ["La", 0.9541, 0.7132, 0.891], ["O", 0.0533, 0.5798, 0.7505], ["O", 0.2059, 0.3954, 0.8742], ["O", 0.2933, 0.8006, 0.7741], ["O", 0.3395, 0.8788, 0.8509], ["La", 0.6636, 0.1813, 0.5513], ["O", 0.9278, 0.21, 0.6589], ["Si", 0.8993, 0.8747, 0.791], ["O", 0.3714, 0.8633, 0.9848], ["La", 0.3672, 0.7223, 0.9028], ["O", 0.3727, 0.3735, 0.448], ["O", 0.5153, 0.7175, 0.6089], ["O", 0.5411, 0.0378, 0.7102], ["La", 0.8277, 0.3973, 0.8929], ["O", 0.7282, 0.4908, 0.7098], ["O", 0.1301, 0.6374, 0.4516], ["La", 0.1772, 0.98, 0.8086], ["Si", 0.1563, 0.5101, 0.9042], ["O", 0.9707, 0.8734, 0.8382], ["O", 0.3526, 0.0367, 0.7643], ["O", 0.4908, 0.7599, 0.5279], ["La", 0.2758, 0.6069, 0.7519], ["O", 0.7112, 0.5343, 0.9533], ["O", 0.5199, 0.5958, 0.7424], ["O", 0.4101, 0.6579, 0.8252], ["O", 0.6207, 0.1192, 0.452], ["La", 0.8748, 0.7821, 0.5472], ["Si", 0.3892, 0.0387, 0.7147], ["La", 0.6489, 0.6407, 0.816], ["O", 0.9683, 0.4858, 0.4799], ["La", 0.557, 0.2456, 0.6706], ["O", 0.5614, 0.0888, 0.8867], ["Si", 0.4434, 0.6018, 0.6309], ["Si", 0.126, 0.3092, 0.8389], ["O", 0.2226, 0.242, 0.4896], ["Si", 0.0704, 0.8911, 0.6094], ["O", 0.7683, 0.7601, 0.9266], ["O", 0.3641, 0.5169, 0.6002], ["O", 0.7909, 0.9985, 0.6561], ["O", 0.6936, 0.2544, 0.7284], ["O", 0.6765, 0.8636, 0.5738]]}, "definitions": "The barrier for holes is the channel's valence edge less the insulator's, and that for electrons is the insulator's conduction edge less the channel's. By our own rule, the glass's valence edge passes over one filled level for every 20 anions, which in oxides usually puts it 0.2 to 0.7 eV under the highest, and with nitrogen can put it further. Its conduction edge passes over up to as many empty levels that are spread over fewer than ten atoms.", "run_times": ["r²SCAN and HSE06 on the channel's crystal in our DFT code (8 atoms): 26 s on 16 vCPUs (Intel Xeon).", "melt, quench and vibrations of the glass with PET-MAD, 6 runs (99 atoms): 2,179 to 2,580 s each on 4 vCPUs (AMD EPYC).", "r²SCAN relaxation of the glass in our DFT code, 6 runs (99 atoms): 121 to 336 s each on 16 vCPUs (AMD EPYC, Intel Xeon).", "levels of the glass in our DFT code, once with HSE06 and twice with dielectric-dependent PBE0, 6 runs (99 atoms): 197 to 767 s each on 16 vCPUs (AMD EPYC, Intel Xeon).", "melt and quench of the insulator on the channel with PET-MAD, 10 runs (214 atoms): 912 to 1,301 s each on 16 vCPUs (AMD EPYC).", "r²SCAN relaxation of the stack in our DFT code, 10 runs (214 atoms): 134 to 313 s each on 16 vCPUs (AMD EPYC, Intel Xeon)."]}